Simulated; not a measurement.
{"formula": "CaCuMg6O8", "space_group": "P4/mmm", "property": "magnetic ground state among collinear orders", "method": {"name": "r²SCAN", "program": "dft", "known_error": "On oxides and halides that come out as metals without a U in our tests, it told rightly whether a magnet has a net moment or is an antiferromagnet in 25 of 44, and gave moments to 32 of 38 that have no magnetic order. Its competing phases and elements may have used any of our builds. Put on one zero, their energies agreed within 0.13 meV per atom in nine of ten, but about one magnetic run in fifty ended in another state."}, "notes": ["The moments are spins alone, and a site's is that within a sphere whose radius is about 0.4 of its atom's shortest bond.", "A label such as O2 counts that element's sites, in the structure's order.", "Without a U, r²SCAN can turn an insulating oxide or halide with moments into a metal.", "r²SCAN can give a metal moments that are too large, or that the real one lacks, and can choose the wrong order."], "caution": "Some of these results are doubtful; see the notes after them.", "values": {"magnetic_order": "ferromagnetic", "kind_of_order_is_decided_in_this_method": false, "net_moment_μB_per_formula_unit": 1.0, "magnetisation_T": 0.073, "site_moments_μB": {"Cu": 0.64, "O2": 0.12, "O4": 0.07}, "spin_polarisation_at_fermi_level_percent": -94, "whole_band_gap_of_the_insulating_spin_eV": 3.07, "list_of_orders": [{"order": "spins opposed in none of the Cu–Cu pairs at 4.32 Å and all at 8.51 Å", "energy_meV_per_magnetic_atom": -0.2}, {"order": "parallel spins", "energy_meV_per_magnetic_atom": 0}, {"order": "spins opposed in 1/4 of the Cu–Cu pairs at 4.32 Å and none at 8.51 Å", "energy_meV_per_magnetic_atom": 3.7}, {"order": "spins opposed in half of the Cu–Cu pairs at 4.32 Å and none at 8.51 Å (0.5 μB on Cu)", "energy_meV_per_magnetic_atom": 55}, {"order": "spins opposed in all of the Cu–Cu pairs at 4.32 Å and none at 8.51 Å (0.3 μB on Cu)", "energy_meV_per_magnetic_atom": 82}]}, "structure": {"cell": {"a": 4.324, "c": 8.505}, "sites": [["Ca", "1a", 0, 0, 0], ["Cu", "1c", 0.5, 0.5, 0], ["Mg", "1b", 0, 0, 0.5], ["Mg", "1d", 0.5, 0.5, 0.5], ["Mg", "4i", 0, 0.5, 0.2537], ["O", "2e", 0, 0.5, 0.5], ["O", "2f", 0, 0.5, 0], ["O", "2g", 0, 0, 0.2647], ["O", "2h", 0.5, 0.5, 0.2498]], "relaxed_in": "r²SCAN", "starting_structure": "a calculated one from the Materials Project"}, "ground_state": {"method": "r²SCAN", "program": "dft", "energy_above_hull_meV_per_atom": 100}, "notes_on_the_results": {"notes": ["By their coarse meshes of k-points, the list's energies can be several meV off.", "The polarisation is averaged over about 0.1 eV, and is negative since it favours the minority spin.", "The magnetic order is undecided, since the lowest states are too close to rank with confidence. One of them has opposed spins and no net moment, and the values are for another. The pairs that O bridges at over 140° are Cu–O–Cu at 4.32 Å (180°).", "This is the lowest state found from eight collinear starts. The list's distances and energies, per Cu, are from rougher runs with fewer k-points, on the structure relaxed from parallel spins. With the full k-points, and relaxed only where that promised a gain, the best other state lies within 0.1 meV per Cu of it. The list leaves out further states, from +55 up.", "The Cu ions lie on a symmetry axis and, by a rough count from the net moment, may have their d level partly filled, and no run started from a Jahn–Teller distortion that alternates from ion to ion. So r²SCAN could have missed a gap that needs such a distortion, or an order of the orbitals or charges.", "The ground state's Fermi level lies about 1.1 eV below a gap of about 1.9 eV, with 1 hole between them for every 16 atoms. It is a half-metal, with its gap in the majority spin. The polarisation's average reaches an edge of that gap, so the polarisation isn't a half-metal's 100% in the other spin, and the crystal may only be near one."]}}